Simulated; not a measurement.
{"formula": "LaCu4Al", "space_group": "Cmmm", "property": "Bader charges", "method": {"name": "r²SCAN, with Bader's analysis of the density", "program": "our DFT code", "known_error": "In our tests on over 100 crystals, our DFT code's and VASP's mean charges of an element differed by 0.01 e in the median, and by about 0.3 e at most, in perchlorates, where our DFT code's match a calculation with all the electrons."}, "notes": ["Sites are numbered by element in the order of the structure's list, and are given only where an element's atoms differ by 0.05 e or more.", "A Bader charge is not an oxidation state: in a salt it's usually smaller, and in an alloy it also counts how the atoms share the space.", "Our own script averages the atoms' charges, and gives any maximum of the density on a bond between two like atoms of a non-metal or metalloid to those atoms.", "Electrons between the atoms, as in an electride, count as an atom's unless the density has a maximum there."], "values": {"mean_charges_e": {"La": 1.43, "Cu": -0.62, "Al": 1.04}, "charges_of_unlike_sites_e": {"Cu1": -0.58, "Cu2": -0.66}, "mean_basin_volumes_Å3": {"La": 21.2, "Cu": 16.2, "Al": 11.4}}, "structure": {"cell": {"a": 5.276, "b": 8.858, "c": 4.161}, "sites": [["La", "2a", 0, 0, 0], ["Cu", "4f", 0.25, 0.25, 0.5], ["Cu", "4i", 0, 0.3339, 0], ["Al", "2c", 0.5, 0, 0.5]], "relaxed_in": "r²SCAN", "starting_structure": "a calculated one from the Materials Project"}, "ground_state": {"method": "r²SCAN", "program": "our DFT code", "energy_above_hull_meV_per_atom": 0, "magnetic_order": "none"}, "run_times": {"this_property": ["Our DFT code, r²SCAN single point with Bader charges (6 atoms, 864 k-points): 28 s on 4 vCPUs (AMD EPYC)."]}}